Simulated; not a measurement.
{"formula": "Sc4In2O9", "space_group": "P-3c1", "property": "point defect", "of": {"defect": "O vacancy", "site": ["O", "6f", 0.3069, 0, 0.25]}, "method": {"name": "HSE06 supercell at one k-point, with the atoms held where r²SCAN left them after a search in PBEsol, and corrected for its size", "program": "VASP 6.6.1, with our DFT code for the band gap and the permittivities, and pydefect 0.10.1 for the correction", "known_error": "Seven anion vacancies' levels were 0.5 eV from measured ones on average."}, "notes": ["Charges from +2 to −2 were calculated, in a supercell of 120 atoms whose images lie 10.8 Å apart. There, at one mean-value k-point, away from Γ, VASP relaxed twelve defect structures with PBEsol, and then, with r²SCAN, the best at each charge that the defect held. A relaxation stops, often at its first step in the second functional, once it is predicted to gain under 4 meV more in the first or 8 meV in the second, and that gain is counted. One that runs out of steps may have up to 50 meV left. The size correction (after Kumagai and Oba) uses a static permittivity of 15.8 to 17.3 by axis. Of two sites it is on the one that is lowest at a charge of +2, by 0.12 eV in PBEsol. Its other charges were started only there, and on another site its levels may differ.", "The remaining notes are on the crystal's structure and ground state.", "The gap in r²SCAN is typically 20 to 30% too narrow, by our tests."], "caution": "Some of these results are doubtful; see the notes after them.", "values": {"host_band_gap_eV": 5.43, "stable_charges": [2, 1, 0, -2], "further_charges_may_be_stable": true, "transition_levels": [{"charges": "+2/+1", "above_valence_band_eV": 3.17, "below_conduction_band_eV": 2.26}, {"charges": "+1/0", "above_valence_band_eV": 3.42, "below_conduction_band_eV": 2.01}, {"charges": "0/-2", "above_valence_band_eV": 5.12, "below_conduction_band_eV": 0.31}]}, "structure": {"cell": {"a": 5.382, "c": 14.412}, "sites": [["Sc", "4d", "1/3", "2/3", 0.022], ["Sc", "4d", "1/3", "2/3", 0.3116], ["In", "4c", 0, 0, 0.1426], ["O", "6f", 0.3069, 0, 0.25], ["O", "12g", 0.0339, 0.3764, 0.9177]], "relaxed_in": "r²SCAN", "starting_structure": "a calculated one from the Alexandria database"}, "ground_state": {"method": "r²SCAN", "program": "our DFT code", "energy_above_hull_meV_per_atom": 45, "magnetic_order": "none"}, "notes_on_the_results": {"notes": ["VASP then ran HSE06 on five of the defect's structures and on the perfect cell, with the atoms held. Those are the states that were stable in r²SCAN or might become so, and the hybrid hasn't tested any other charge. The valence-band top is the perfect cell's highest level, moved by r²SCAN's step from its k-point to the true top, and the gap of 5.4 eV is HSE06's by our DFT code.", "As the Fermi level rises through the gap, the defect's charge goes from +2 to +1, then 0, then −2. (+2/+1) lies 3.17 eV above the valence-band top and 2.26 eV below the conduction-band bottom. (+1/0) lies 3.42 eV above the valence-band top and 2.01 eV below the conduction-band bottom. (0/−2) lies 5.12 eV above the valence-band top and 0.31 eV below the conduction-band bottom. It takes more than one electron at once, but there the charge −1 lies 0.03 eV higher, so near that a negative U isn't shown.", "Counting from the valence-band top, the study from r²SCAN's energies, in the same gap, has (+2/+1) at 3.07 eV; (+1/0) at 3.36 eV; (0/−1) at 4.97 eV; (−1/−2) at 4.98 eV.", "At a charge of +2, its 2 nearest Sc (at first 2.07 Å away) move about 0.3 Å outwards, and its 2 nearest In (at first 2.26 Å away) move about 0.15 Å outwards. At a charge of +1, with one unpaired electron, its 2 nearest Sc (at first 2.07 Å away) move about 0.15 Å outwards, and its 2 nearest In (at first 2.26 Å away) move by under 0.05 Å on average. At a charge of 0, its 2 nearest Sc (at first 2.07 Å away) move about 0.1 Å outwards, and its 2 nearest In (at first 2.26 Å away) move about 0.15 Å inwards. At a charge of −2, its 2 nearest Sc (at first 2.07 Å away) move by under 0.05 Å on average, and its 2 nearest In (at first 2.26 Å away) move about 0.2 Å inwards.", "HSE06 often makes so wide a gap too narrow, by a few tenths of an eV or, in the widest, by over 2 eV, so levels may lie further from one edge or both than is given, and one just inside the true gap may be missed."]}, "run_times": {"this_property": ["Our DFT code, r²SCAN single point (30 atoms, 36 k-points): 14 s on 4 vCPUs (Intel Xeon).", "Our DFT code, HSE06 single point (30 atoms, 36 k-points): 87 s on 16 vCPUs (AMD EPYC).", "Our DFT code, r²SCAN single point with band energies (30 atoms, 72 k-points, bands at 4 k-points): 19 s on 4 vCPUs (AMD EPYC).", "Our DFT code, r²SCAN DFPT Γ-point phonons, permittivity and Born charges with their ground state (30 atoms, 36 k-points, further k-points of its own for the field's response): 64 s on 16 vCPUs (AMD EPYC).", "pydefect, finite-size charge corrections, 18 runs: 2 to 3 s each on 4 vCPUs (Intel Xeon), summing to 37 s.", "Its runs, timed or not, include those on the perfect crystal, and the semilocal search for the defect's structures."]}}